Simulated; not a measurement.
{"formula": "Zr2Co2In", "space_group": "Cmmm", "property": "electric field gradients and quadrupole couplings", "method": {"name": "r²SCAN", "program": "dft", "known_error": "In our tests on 74 crystals, none a known magnet or with a U, 83 quadrupole couplings lay typically 10% from the measured ones, but small ones can be far off, and in four salts with nearly degenerate d orbitals Fe's Mössbauer splittings were mostly 1.6 to 3 times too large."}, "notes": ["The gradients are for atoms at rest. Vzz is the tensor's principal value of largest size. A coupling is the size of eQVzz/h, for the isotope's tabulated quadrupole moment Q (Stone, IAEA, INDC(NDS)-0833, 2021).", "Spin–orbit coupling is left out, which can move the gradients at and beside In. In our tests it moved some heavy elements' by next to nothing, and Bi's in Bi₂Se₃ by over half.", "The gradients are those of the magnetic state, whose order, uneven filling of the orbitals or slight distortion can give a site a gradient or an asymmetry that the structure's symmetry forbids. Where it makes a site's atoms differ, the largest is given. An NQR line leaves out the hyperfine field of that order, which would split it.", "The remaining notes are on the crystal's structure and ground state.", "r²SCAN puts the magnetic metals Cr, Fe and Co too low in energy beside many of their compounds, so one that has been made can seem unstable, most of all where that element is among its competing phases.", "A non-collinear magnetic order, of which none was calculated, may be lower.", "r²SCAN can give a metal moments that are too large, or that the real one lacks, and can choose the wrong order."], "caution": "Some of these results are doubtful; see the notes after them.", "structure": {"cell": {"a": 3.892, "b": 13.665, "c": 3.332}, "sites": [["Zr", "4i", 0, 0.1412, 0], ["Co", "4j", 0, 0.3017, 0.5], ["In", "2c", 0.5, 0, 0.5]], "relaxed_in": "r²SCAN", "starting_structure": "a calculated one from the Alexandria database"}, "values": {"sites": {"Zr": {"Vzz_1e21_V_per_m2": -3.88, "asymmetry": 0.29, "isotope": "91Zr", "quadrupole_coupling_size_MHz": 16.5, "highest_NQR_line_MHz": 4.88}, "Co": {"Vzz_1e21_V_per_m2": 3.63, "asymmetry": 0.37, "isotope": "59Co", "quadrupole_coupling_size_MHz": 36.9, "highest_NQR_line_MHz": 7.79}, "In": {"Vzz_1e21_V_per_m2": -15.5, "asymmetry": 0.24, "Vzz_axis": "along b (towards a neighbouring Co)", "isotope": "115In", "quadrupole_coupling_size_MHz": 290, "highest_NQR_line_MHz": 48.1}}}, "ground_state": {"method": "r²SCAN", "program": "dft", "energy_above_hull_meV_per_atom": 27, "magnetic_order": "antiferromagnetic"}, "notes_on_the_results": {"notes": ["By Löwdin's projections, In's p orbital along the axis of Vzz holds 0.97 electrons, and the two across it 0.81 each on average. These counts move charge from anions to cations, so they compare only between sites with like neighbours, and to about 0.03 electron. In our tests an imbalance of under 0.2 electron followed the gradient poorly.", "At Zr and Co, a coarser mesh of k-points may change the gradient by up to a quarter, or by 0.04 × 10²¹ V/m² where it is small.", "The remaining notes are on the crystal's structure and ground state.", "Another structure of this formula, one from the Materials Project in space group P4/mbm, lies 26 meV per atom below the crystal.", "In its magnetic order, a distortion strains the crystal by up to 0.5% and shifts atoms by up to 0.03 Å, which is averaged out in the structure that is given."]}, "run_times": {"this_property": ["r²SCAN single point with electric field gradients, 2 runs (10 atoms, spin-polarised): 50 s (1,040 k-points) and 1.8 min (2,268 k-points) on 16 vCPUs (AMD EPYC).", "r²SCAN single point (10 atoms, 640 k-points, spin-polarised): 45 s on 16 vCPUs (AMD EPYC).", "Together these used 54 vCPU-minutes."]}}